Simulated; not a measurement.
{"formula": "InS", "space_group": "Pnnm", "property": "point defect", "of": {"defect": "F on S's site"}, "method": {"name": "DD-RSH-CAM supercell at one k-point, with the atoms held where r²SCAN left them after a search in PBEsol, and corrected for its size", "program": "VASP 6.6.1, with our DFT code for the band gap and the permittivities, and pydefect 0.10.1 for the correction", "known_error": "Seventeen donors' levels were 0.19 eV from measured ones on average, but the six deeper than 0.1 eV were 0.4 off and the worst 1.7."}, "notes": ["Charges from +1 to −1 were calculated, in a supercell of 48 atoms whose images lie 10.2 Å apart. There, at one mean-value k-point, away from Γ, VASP relaxed nine defect structures with PBEsol, and then, with r²SCAN, the best at each charge that the defect held. A relaxation stops, often at its first step in the second functional, once it is predicted to gain under 4 meV more in the first or 8 meV in the second, and that gain is counted. One that runs out of steps may have up to 50 meV left. The size correction (after Kumagai and Oba) uses a static permittivity of 12.7 to 15.5 by axis.", "Only the nearest neighbours are listed, so longer bonds may be left out.", "The remaining notes are on the crystal's structure and ground state.", "The gap in r²SCAN is typically 20 to 30% too narrow, by our tests."], "caution": "Some of these results are doubtful; see the notes after them.", "structure": {"cell": {"a": 4.703, "b": 10.658, "c": 3.964}, "sites": [["In", "4g", 0.124, 0.1194, 0], ["S", "4g", 0.0417, 0.6552, 0]], "relaxed_in": "r²SCAN", "starting_structure": "a measured one from the Crystallography Open Database"}, "values": {"host_band_gap_eV": 2.4, "stable_charges": [1, -1], "transition_levels": [{"charges": "+1/-1", "above_valence_band_eV": 1.89, "below_conduction_band_eV": 0.51}]}, "ground_state": {"method": "r²SCAN", "program": "our DFT code", "energy_above_hull_meV_per_atom": 0, "magnetic_order": "none"}, "notes_on_the_results": {"notes": ["VASP then ran DD-RSH-CAM on two of the defect's structures and on the perfect cell, with the atoms held. Those are the states that were stable in r²SCAN or might become so, and the hybrid hasn't tested any other charge. The valence-band top is the perfect cell's highest level, moved by r²SCAN's step from its k-point to the true top, and the gap of 2.4 eV is DD-RSH-CAM's by our DFT code. DD-RSH-CAM's share of exact exchange falls from 100% at short range to 13% at long range, which is the inverse of the crystal's electronic permittivity, and is half way between at 0.4 Å.", "As the Fermi level rises through the gap, the defect's charge goes from +1 to −1. (+1/−1) lies 1.89 eV above the valence-band top and 0.51 eV below the conduction-band bottom. It takes more than one electron at once (negative U), and there the charge 0 lies 0.49 eV higher by a hydrogen-like estimate.", "Counting from the valence-band top, the study from r²SCAN's energies, in HSE06's gap of 2.2 eV, has (+1/−1) at 1.72 eV. That puts (+1/−1) 0.48 eV below HSE06's conduction-band bottom.", "At a charge of +1, it has 3 In at 2.30 to 2.42 Å, where S had 3 In at 2.53 to 2.56 Å, and lies 0.6 Å off the site. At a charge of −1, it has 2 In at 2.14 to 2.34 Å, where S had 3 In at 2.53 to 2.56 Å, and lies 0.8 Å off the site.", "Another form of this crystal is 5 meV per atom lower, so this one may be unstable to a distortion that this supercell can't hold.", "The remaining notes are on the crystal's structure and ground state.", "Its volume ends 7% larger than in the measured structure from which it began, which is beyond the usual error."]}, "run_times": {"this_property": ["Our DFT code, r²SCAN DFPT permittivity and Born charges with their ground state (8 atoms, 80 k-points, further k-points of its own for the field's response): 16 s on 16 vCPUs (AMD EPYC).", "Our DFT code, RPA@r²SCAN dielectric matrix at one q-point with its ground state (8 atoms, 4 k-points, 829 empty bands, 150 eV screening cutoff): 15 s on 16 vCPUs (AMD EPYC).", "Our DFT code, DD-RSH-CAM single point (8 atoms, 64 k-points): 24 s on 16 vCPUs (AMD EPYC).", "Our DFT code, DD-RSH-CAM's screened stand-in single point with band energies (8 atoms, 64 k-points, bands at 6 k-points): 65 s on 16 vCPUs (AMD EPYC).", "Our DFT code, r²SCAN single point (8 atoms, 48 k-points): 4 s on 4 vCPUs (AMD EPYC).", "Our DFT code, HSE06 single point with band energies (8 atoms, 64 k-points, bands at 6 k-points): 62 s on 16 vCPUs (AMD EPYC).", "Our DFT code, r²SCAN single point with band energies (8 atoms, 96 k-points, bands at 4 k-points): 6 s on 4 vCPUs (AMD EPYC).", "Our DFT code, r²SCAN DFPT Γ-point phonons, permittivity and Born charges with their ground state (8 atoms, 80 k-points, further k-points of its own for the field's response): 22 s on 16 vCPUs (AMD EPYC).", "pydefect, finite-size charge corrections, 10 runs: 2 to 3 s each on 4 vCPUs, summing to 24 s.", "Its runs, timed or not, include those on the perfect crystal, and the semilocal search for the defect's structures."]}}